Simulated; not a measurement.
{"series": "Wet etching by water, with no further water molecules: Si–CH₃, with OH or F on the centre", "what_changes": "the number of F groups on the centre", "about": "These values are gathered from the members' own records, and the series may have further members that aren't given here. A pair of members is compared in the methods that have both. The methods disagree on it if two put it in opposite orders, each by more than any stated margin, and it's otherwise too close to tell if one is within that margin. Signs are counted likewise. A percentage is null where the mean size is within the margin. Agreement between methods doesn't show that they're right.", "quantities": [{"quantity": "the free-energy barrier at 25 °C, in kJ/mol, as the largest rise from the separate reactants, their complex or an intermediate", "methods_and_checks": ["Each cluster is a free molecule, whose name gives the bond that breaks after a dash, or as atoms 1 and 2 of its SMILES, and one step's rate isn't a film's etch rate. The functionals' values are def2-TZVPD single points by PySCF 2.15.1, in SMD water unless another continuum is named, on B3LYP-D4's structures, which a learned potential proposed, and with B3LYP-D4's vibrations. Any CCSD(T) is Psi4 1.11's DLPNO, with MP2's correction to the basis limit and ωB97M-V's solvation. The separate reactants are the cluster alone, and the etchant with its waters, each at 1 mol/L but for water, which is pure. Every method's barrier is along the path whose top is the lowest found by ωB97M-V, though it may start from a minimum beside that path, and every method's highest free energy is on that same path, which needn't be the lowest by the other methods. These calculations missed their check against measurements. ωB97M-V's barriers are 13 kJ/mol (17%) off on average for molecules in water, and order 49 of 53 clearly different pairs rightly, but its differences are about as far off as the measured ones are large. Against films' etch rates it's 27 kJ/mol (30%) off for Si, Ge and their compounds, and 44 (54%) too low for metals' oxides. It orders only 24 of 35 clear pairs of films rightly, and wrongly makes nitride faster than silica in dilute HF, and Ge slower than Si in H₂O₂."], "members": [{"member": "Si(OH)₃–CH₃", "note": "Direct.", "ωB97M-V": 210.5, "PBE0-D3(BJ)": 202.5, "r²SCAN-D4": 192.4, "LC-ωPBE-D3(BJ)": 210.3, "CCSD(T)": 219.8, "ωB97M-V in C-PCM": 211.0}, {"member": "SiF₃–CH₃", "note": "Direct.", "ωB97M-V": 194.2, "PBE0-D3(BJ)": 187.2, "r²SCAN-D4": 179.0, "LC-ωPBE-D3(BJ)": 192.5, "CCSD(T)": 207.1, "ωB97M-V in C-PCM": 195.4}], "agreement": {"margin": 4.0, "all methods": {"on_each_member's_sign": {"agree": 2, "disagree": 0}, "on_each_pair's_order": {"agree": 1, "disagree": 0}}, "PBE0-D3(BJ) against ωB97M-V": {"on_each_member's_sign": {"agree": 2, "disagree": 0}, "on_each_pair's_order": {"agree": 1, "disagree": 0}, "mean_difference": -7.5, "mean_absolute_difference_as_percent_of_the_mean_size": 3.7, "mean_absolute_difference_in_changes_between_members_as_percent_of_their_mean_size": 6.1}, "r²SCAN-D4 against ωB97M-V": {"on_each_member's_sign": {"agree": 2, "disagree": 0}, "on_each_pair's_order": {"agree": 1, "disagree": 0}, "mean_difference": -16.6, "mean_absolute_difference_as_percent_of_the_mean_size": 8.2, "mean_absolute_difference_in_changes_between_members_as_percent_of_their_mean_size": 17.8}, "LC-ωPBE-D3(BJ) against ωB97M-V": {"on_each_member's_sign": {"agree": 2, "disagree": 0}, "on_each_pair's_order": {"agree": 1, "disagree": 0}, "mean_difference": -0.95, "mean_absolute_difference_as_percent_of_the_mean_size": 0.5, "mean_absolute_difference_in_changes_between_members_as_percent_of_their_mean_size": 9.2}, "CCSD(T) against ωB97M-V": {"on_each_member's_sign": {"agree": 2, "disagree": 0}, "on_each_pair's_order": {"agree": 1, "disagree": 0}, "mean_difference": 11.1, "mean_absolute_difference_as_percent_of_the_mean_size": 5.5, "mean_absolute_difference_in_changes_between_members_as_percent_of_their_mean_size": 22.1}, "ωB97M-V in C-PCM against ωB97M-V": {"on_each_member's_sign": {"agree": 2, "disagree": 0}, "on_each_pair's_order": {"agree": 1, "disagree": 0}, "mean_difference": 0.85, "mean_absolute_difference_as_percent_of_the_mean_size": 0.4, "mean_absolute_difference_in_changes_between_members_as_percent_of_their_mean_size": 4.3}}}, {"quantity": "the path's highest free energy above the separate reactants at 25 °C, in kJ/mol", "methods_and_checks": ["Each cluster is a free molecule, whose name gives the bond that breaks after a dash, or as atoms 1 and 2 of its SMILES, and one step's rate isn't a film's etch rate. The functionals' values are def2-TZVPD single points by PySCF 2.15.1, in SMD water unless another continuum is named, on B3LYP-D4's structures, which a learned potential proposed, and with B3LYP-D4's vibrations. Any CCSD(T) is Psi4 1.11's DLPNO, with MP2's correction to the basis limit and ωB97M-V's solvation. The separate reactants are the cluster alone, and the etchant with its waters, each at 1 mol/L but for water, which is pure. Every method's barrier is along the path whose top is the lowest found by ωB97M-V, though it may start from a minimum beside that path, and every method's highest free energy is on that same path, which needn't be the lowest by the other methods. These calculations missed their check against measurements. ωB97M-V's barriers are 13 kJ/mol (17%) off on average for molecules in water, and order 49 of 53 clearly different pairs rightly, but its differences are about as far off as the measured ones are large. Against films' etch rates it's 27 kJ/mol (30%) off for Si, Ge and their compounds, and 44 (54%) too low for metals' oxides. It orders only 24 of 35 clear pairs of films rightly, and wrongly makes nitride faster than silica in dilute HF, and Ge slower than Si in H₂O₂."], "members": [{"member": "Si(OH)₃–CH₃", "ωB97M-V": 210.5, "PBE0-D3(BJ)": 202.5, "r²SCAN-D4": 192.4, "LC-ωPBE-D3(BJ)": 210.3, "CCSD(T)": 219.8, "ωB97M-V in C-PCM": 211.0}, {"member": "SiF₃–CH₃", "ωB97M-V": 194.2, "PBE0-D3(BJ)": 187.2, "r²SCAN-D4": 179.0, "LC-ωPBE-D3(BJ)": 192.5, "CCSD(T)": 207.1, "ωB97M-V in C-PCM": 195.4}], "agreement": {"margin": 4.0, "all methods": {"on_each_member's_sign": {"agree": 2, "disagree": 0}, "on_each_pair's_order": {"agree": 1, "disagree": 0}}, "PBE0-D3(BJ) against ωB97M-V": {"on_each_member's_sign": {"agree": 2, "disagree": 0}, "on_each_pair's_order": {"agree": 1, "disagree": 0}, "mean_difference": -7.5, "mean_absolute_difference_as_percent_of_the_mean_size": 3.7, "mean_absolute_difference_in_changes_between_members_as_percent_of_their_mean_size": 6.1}, "r²SCAN-D4 against ωB97M-V": {"on_each_member's_sign": {"agree": 2, "disagree": 0}, "on_each_pair's_order": {"agree": 1, "disagree": 0}, "mean_difference": -16.6, "mean_absolute_difference_as_percent_of_the_mean_size": 8.2, "mean_absolute_difference_in_changes_between_members_as_percent_of_their_mean_size": 17.8}, "LC-ωPBE-D3(BJ) against ωB97M-V": {"on_each_member's_sign": {"agree": 2, "disagree": 0}, "on_each_pair's_order": {"agree": 1, "disagree": 0}, "mean_difference": -0.95, "mean_absolute_difference_as_percent_of_the_mean_size": 0.5, "mean_absolute_difference_in_changes_between_members_as_percent_of_their_mean_size": 9.2}, "CCSD(T) against ωB97M-V": {"on_each_member's_sign": {"agree": 2, "disagree": 0}, "on_each_pair's_order": {"agree": 1, "disagree": 0}, "mean_difference": 11.1, "mean_absolute_difference_as_percent_of_the_mean_size": 5.5, "mean_absolute_difference_in_changes_between_members_as_percent_of_their_mean_size": 22.1}, "ωB97M-V in C-PCM against ωB97M-V": {"on_each_member's_sign": {"agree": 2, "disagree": 0}, "on_each_pair's_order": {"agree": 1, "disagree": 0}, "mean_difference": 0.85, "mean_absolute_difference_as_percent_of_the_mean_size": 0.4, "mean_absolute_difference_in_changes_between_members_as_percent_of_their_mean_size": 4.3}}}, {"quantity": "the free energy of the whole reaction with the neutral reagent, between separate molecules with no explicit water at 25 °C, in kJ/mol", "methods_and_checks": ["Each cluster is a free molecule, whose name gives the bond that breaks after a dash, or as atoms 1 and 2 of its SMILES, and one step's rate isn't a film's etch rate. The functionals' values are def2-TZVPD single points by PySCF 2.15.1, in SMD water unless another continuum is named, on B3LYP-D4's structures, which a learned potential proposed, and with B3LYP-D4's vibrations. Any CCSD(T) is Psi4 1.11's DLPNO, with MP2's correction to the basis limit and ωB97M-V's solvation. The separate reactants are the cluster alone, and the etchant with its waters, each at 1 mol/L but for water, which is pure.", "Against eight measured equilibria, ωB97M-V's net reactions are 28 kJ/mol (109%) too favourable for the four in which HF replaces a borate's OH, and 6 (47%) off on average for the rest."], "members": [{"member": "Si(OH)₃–CH₃", "ωB97M-V": -99.2, "PBE0-D3(BJ)": -93.7, "r²SCAN-D4": -103.7, "LC-ωPBE-D3(BJ)": -94.5, "CCSD(T)": -100.1, "ωB97M-V in C-PCM": -107.6}, {"member": "SiF₃–CH₃", "ωB97M-V": -81.3, "PBE0-D3(BJ)": -76.2, "r²SCAN-D4": -86.6, "LC-ωPBE-D3(BJ)": -76.2, "CCSD(T)": -84.9, "ωB97M-V in C-PCM": -90.8}], "agreement": {"margin": 4.0, "all methods": {"on_each_member's_sign": {"agree": 2, "disagree": 0}, "on_each_pair's_order": {"agree": 1, "disagree": 0}}, "PBE0-D3(BJ) against ωB97M-V": {"on_each_member's_sign": {"agree": 2, "disagree": 0}, "on_each_pair's_order": {"agree": 1, "disagree": 0}, "mean_difference": 5.3, "mean_absolute_difference_as_percent_of_the_mean_size": 5.9, "mean_absolute_difference_in_changes_between_members_as_percent_of_their_mean_size": 2.2}, "r²SCAN-D4 against ωB97M-V": {"on_each_member's_sign": {"agree": 2, "disagree": 0}, "on_each_pair's_order": {"agree": 1, "disagree": 0}, "mean_difference": -4.9, "mean_absolute_difference_as_percent_of_the_mean_size": 5.4, "mean_absolute_difference_in_changes_between_members_as_percent_of_their_mean_size": 4.5}, "LC-ωPBE-D3(BJ) against ωB97M-V": {"on_each_member's_sign": {"agree": 2, "disagree": 0}, "on_each_pair's_order": {"agree": 1, "disagree": 0}, "mean_difference": 4.9, "mean_absolute_difference_as_percent_of_the_mean_size": 5.4, "mean_absolute_difference_in_changes_between_members_as_percent_of_their_mean_size": 2.2}, "CCSD(T) against ωB97M-V": {"on_each_member's_sign": {"agree": 2, "disagree": 0}, "on_each_pair's_order": {"agree": 1, "disagree": 0}, "mean_difference": -2.25, "mean_absolute_difference_as_percent_of_the_mean_size": 2.5, "mean_absolute_difference_in_changes_between_members_as_percent_of_their_mean_size": 15.1}, "ωB97M-V in C-PCM against ωB97M-V": {"on_each_member's_sign": {"agree": 2, "disagree": 0}, "on_each_pair's_order": {"agree": 1, "disagree": 0}, "mean_difference": -8.95, "mean_absolute_difference_as_percent_of_the_mean_size": 9.9, "mean_absolute_difference_in_changes_between_members_as_percent_of_their_mean_size": 6.1}}}]}